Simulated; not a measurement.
{"formula": "Hf2Ni3Rh3", "space_group": "Pmmm", "property": "magnetocrystalline anisotropy and orbital moments", "method": {"name": "r²SCAN with spin–orbit coupling, in the projected form, by second variation, summed by tetrahedra", "program": "dft", "known_error": "On 20 ferromagnetic metals in our tests, given their measured structures and orders, it had the measured easy direction for 16 and the anisotropy constant within a factor of two for 10, but another order can reverse its sign. r²SCAN has no unique form for spins that can tilt. On 60 random magnets with small cells, in the DFT code but with smearing, older PAW data and coarser k-meshes, the spin–orbit part in its multicollinear form, which we trust less, differed from the projected form's by a median of 21%, and had the other sign for 6. In the projected form, second variation came within 10% of self-consistent runs for 56 of the 58 of those that had both."}, "notes": ["With so heavy an element, second variation can be a third off a self-consistent result.", "The anisotropy is for 0 K, and includes the dipolar energy. We haven't tested the orbital moments against measurements.", "An element's sites are numbered as they come in the structure.", "The remaining notes are on the crystal's structure and ground state.", "r²SCAN can give a metal moments that are too large, or that the real one lacks, and can choose the wrong order."], "values": {"anisotropy_constant_MJ_per_m3": 0.15, "anisotropy_energy_meV_per_magnetic_atom": 0.026, "easy_axis": "b", "hard_axis": "c", "direction_is_clear_of_the_k_point_error": true, "spin_magnetisation_T": 0.19, "orbital_moments_μB": {"spins along b": {"Hf": -0.006, "Ni1": 0.032, "Ni2": 0.036, "Rh1": 0.017, "Rh2": 0.018, "Rh3": 0.025}, "spins along a": {"Hf": -0.007, "Ni1": 0.026, "Ni2": 0.034, "Rh1": 0.02, "Rh2": 0.025, "Rh3": 0.02}}}, "structure": {"cell": {"a": 3.839, "b": 3.883, "c": 7.484}, "sites": [["Hf", "2q", 0, 0, 0.2489], ["Ni", "1e", 0, 0.5, 0], ["Ni", "2t", 0.5, 0.5, 0.2446], ["Rh", "1b", 0.5, 0, 0], ["Rh", "1d", 0.5, 0, 0.5], ["Rh", "1g", 0, 0.5, 0.5]], "relaxed_in": "r²SCAN", "starting_structure": "a calculated one, made by putting other elements into a structure from the Materials Project or the Crystallography Open Database and relaxing it with the learned potential PET-OMat"}, "ground_state": {"method": "r²SCAN", "program": "dft", "energy_above_hull_meV_per_atom": 0, "magnetic_order": "ferromagnetic"}, "notes_on_the_results": {"notes": ["Spin–orbit coupling is added to the collinear state by second variation. In r²SCAN the spin moments within atomic spheres are Hf −0.08, Ni1 0.49, Ni2 0.56, Rh1 0.26, Rh2 0.26, Rh3 0.27 μB. The magnetic atoms are taken to be those of Ni1, Ni2 and Rh3.", "The easiest direction is b. Spins along a cost 0.0264 meV per magnetic atom more, and along c, the hardest, 0.0431. The barrier between the first two is K = 0.151 MJ/m³, to within about 0.055 from the k-points and how they are summed.", "In meV per magnetic atom, the energy along a less that along b is made of +0.0227 from spin–orbit coupling in second variation with smearing, +0.0042 from removing the smearing and −0.0005 from the dipolar fields between the atoms (without a sample's shape). Half the change in each element's spin–orbit energy is Hf +0.0279, Ni −0.0023, Rh −0.0032. That splits what two elements cause together equally between them, and would add up to the first part if second order were exact.", "Orbital moments are means over a site's atoms, projected on orthogonalised (Löwdin) atomic orbitals, in second variation, and positive where parallel to the atom's spin.", "The anisotropy field 2|K|/M would be 1.97 T and the hardness 2.25, but no field, magnetic hardness or energy product is given as a value where μ₀M is under 0.2 T.", "The dipolar part is summed over the spin density of the run without spin–orbit coupling. It leaves out each atom's field on itself, taking an atom to be all the points that lie nearest to it. With touching spheres as the atoms, it would be −0.0004 meV per magnetic atom, in place of −0.0005.", "In its projected form, r²SCAN sees the spin density only along the direction that is being tested, so a tilt of the spins away from that direction has no exchange field.", "The finest k-mesh has 3,920 points. The directions' energies are summed on it by tetrahedra, which have no smearing but converge more slowly with the k-mesh. The density, the spin and orbital moments and the elements' shares have a Gaussian smearing of 0.1 eV. The PAW data and the cutoff, of 528 eV, are the defaults of the DFT code."]}, "run_times": {"this_property": ["r²SCAN single point (8 atoms, 490 k-points, spin-polarised): 54 s on 8 vCPUs (Intel Xeon).", "NumPy and SciPy, dipolar sum over the spin density: 4 s on 8 vCPUs (Intel Xeon).", "r²SCAN single point with force-theorem magnetic anisotropy, continued from the converged state (8 atoms, 490 k-points, 3,920-point k-mesh for the non-self-consistent bands, spin-polarised): 7.0 min on 8 vCPUs (Intel Xeon).", "Together these used 64 vCPU-minutes."]}}